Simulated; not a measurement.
{"formula": "TaNbSe3", "space_group": "P2_1/m", "property": "relaxed structure and formation energy", "method": {"name": "r²SCAN", "program": "dft", "known_error": "On compounds other than oxides and halides in our tests, it missed measured formation enthalpies by 0.06 eV per atom and volumes by 1.6% on average. Its competing phases and elements may have used any of our builds. Put on one zero, their energies agreed within 0.13 meV per atom in nine of ten, but about one magnetic run in fifty ended in another state."}, "notes": ["A learned potential took the relaxation's first steps, and DFT finished it. No distortion of lower symmetry was looked for, except any that an order of spins or orbitals brings, so the crystal may be unstable against one.", "The values with spin–orbit coupling rest on a further run, with no atom moved. All the others leave it out.", "The hull is built from a list of measured and predicted phases of these elements, in the same method. Most of those were relaxed by a learned potential and then loosely by DFT, which in a few left the potential's cell as it was.", "In our tests the cohesive energies of 22 transition metals missed by 0.4 eV per atom on average, and a compound carries its elements' errors in proportion.", "The states at the Fermi level are averaged over about 0.1 eV.", "A label such as Se1 counts that element's sites, in the structure's order.", "The formation energy is relative to bcc Ta, bcc Nb and trigonal Se.", "Our list of phases has no other structure of this formula, so none was compared."], "structure": {"cell": {"a": 6.621, "b": 3.456, "c": 9.282, "beta": 104.37}, "sites": [["Ta", "2e", 0.1148, 0.25, 0.1347], ["Nb", "2e", 0.3257, 0.25, 0.5028], ["Se", "2e", 0.5225, 0.25, 0.2957], ["Se", "2e", 0.7311, 0.25, 0.0119], ["Se", "2e", 0.9653, 0.25, 0.6609]], "relaxed_in": "r²SCAN", "before_relaxation": {"source": "a calculated one, made by putting other elements into a structure from the Materials Project or the Crystallography Open Database and relaxing it with the learned potential PET-OMat", "space_group": "P2_1/m", "cell": {"a": 6.644, "b": 3.455, "c": 9.292, "beta": 104.02}, "sites": [["Ta", "2e", 0.1138, 0.25, 0.1341], ["Nb", "2e", 0.3243, 0.25, 0.505], ["Se", "2e", 0.5156, 0.25, 0.2936], ["Se", "2e", 0.7283, 0.25, 0.0137], ["Se", "2e", 0.9683, 0.25, 0.6604]]}}, "values": {"formation_energy_eV_per_atom": -0.936, "energy_above_hull_meV_per_atom": 24, "cohesive_energy_eV_per_atom": 5.33, "band_gap_eV": 0.0, "states_at_fermi_level_per_eV_per_atom": 0.32, "unenhanced_sommerfeld_coefficient_mJ_per_K2_per_mol_of_atoms": 0.75, "density_g_per_cm3": 8.24, "volume_Å3_per_atom": 20.58, "magnetic_order": "none", "formation_energy_with_spin_orbit_eV_per_atom": -0.935, "band_gap_with_spin_orbit_eV": 0.0, "states_at_fermi_level_with_spin_orbit_per_eV_per_atom": 0.32, "dimensions_of_bonding": 3, "is_polar": false, "nearest_neighbours_Å": {"Ta–Se": 2.51, "Nb–Se": 2.56}, "neighbours": {"Ta": "6 Se at 2.51 to 2.74 Å, 4 Ta (2 at 3.11 and 2 at 3.46 Å) and 1 Nb at 3.35 Å [TaSe₆ octahedron, angles 79 to 104°]", "Nb": "6 Se (5 at 2.56 to 2.75 and 1 at 3.10 Å), 4 Nb (2 at 2.89 and 2 at 3.46 Å) and 1 Ta at 3.35 Å [NbSe₆ octahedron, uneven bonds, angles 75 to 111°]", "Se1": "3 Nb (2 at 2.56 and 1 at 2.58 Å) and 1 Ta at 2.74 Å", "Se2": "3 Ta (1 at 2.51 and 2 at 2.56 Å)", "Se3": "2 Ta at 2.71 Å and 3 Nb (2 at 2.75 and 1 at 3.10 Å)"}, "lowest_mixture_of_other_formulas": [{"formula": "Ta7Se12", "space_group": "C2/m", "share_of_atoms": 0.475, "formation_energy_eV_per_atom": -0.907, "structure_is_by_analogy": true}, {"formula": "Nb3Se4", "space_group": "P6_3/m", "share_of_atoms": 0.467, "formation_energy_eV_per_atom": -1.028, "structure_is_from": "the Materials Project"}, {"formula": "Ta3Se4", "space_group": "P6_3/m", "share_of_atoms": 0.058, "formation_energy_eV_per_atom": -0.84, "structure_is_by_analogy": true}], "energy_above_that_mixture_meV_per_atom": 24}, "notes_on_the_results": {"notes": ["Through its 6 Se, Ta shares a face with 1 Nb, edges with 4 Ta, and corners with 6 Nb. Through its 6 Se, Nb shares a face with 1 Ta, edges with 6 Nb, and corners with 6 Ta.", "No lower state came from starting with parallel or opposed spins."]}, "run_times": {"relaxation_and_ground_state": ["The learned potential PET-MAD, first guess at the structure, which DFT may not use (10 atoms): 16 s on 4 vCPUs (Intel Xeon).", "r²SCAN single point, 5 runs (10 atoms): from 11 s (168 k-points, light settings) to 16 s (48 k-points, spin-polarised) on 4 vCPUs (AMD EPYC), summing to 62 s.", "r²SCAN single point, 9 runs: from 8 s (10 atoms, 150 k-points, spin-polarised, light settings) to 32 s (20 atoms, 90 k-points, spin-polarised, light settings) on 16 vCPUs (AMD EPYC), summing to 2.3 min.", "r²SCAN relaxation (10 atoms, 180 k-points, 6 steps): 12 s on 16 vCPUs (AMD EPYC).", "r²SCAN single point with band energies (10 atoms, 210 k-points, bands at 324 k-points): 15 s on 16 vCPUs (AMD EPYC).", "r²SCAN single point with density of states (10 atoms, 108 k-points, 864-point k-mesh for the density of states): 13 s on 16 vCPUs (AMD EPYC).", "r²SCAN+SOC single point with density of states (10 atoms, 108 k-points, 864-point k-mesh for the density of states): 45 s on 16 vCPUs (AMD EPYC).", "Together these used 65 vCPU-minutes."]}}